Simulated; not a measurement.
{"formula": "Sr2Cu5Ge3", "space_group": "Ibam", "property": "plasma frequency and Fermi velocity", "method": {"name": "r²SCAN", "program": "The DFT code and BoltzTraP2 26.3.1", "known_error": "In our tests on 28 metals, its plasma frequencies missed the measured ones by 13% in the median and were mostly too high, most of all in the magnets Fe and FeSn, at 1.7 and 2.6 times the measured."}, "notes": ["BoltzTraP2 interpolated the bands from 13200 irreducible k-points. The sums over the Fermi surface are at 300 K, without spin–orbit coupling. The plasma frequency is Drude's, unscreened. All electrons are taken to have one mean free path λ, which isn't calculated. Correlations that make electrons heavier are left out."], "values": {"plasma_frequency_eV": 3.27, "rms_fermi_velocity_1e5_m_per_s": 4.46, "resistivity_times_mean_free_path_1e-16_ohm_m2": 22.2, "lowest_plasma_frequency_eV": 3.08, "highest_plasma_frequency_eV": 3.59, "resistivity_times_mean_free_path_along_best_axis_1e-16_ohm_m2": 17.9, "resistivity_times_mean_free_path_along_worst_axis_1e-16_ohm_m2": 26.4}, "structure": {"cell": {"a": 10.022, "b": 11.838, "c": 6.105}, "sites": [["Sr", "8j", 0.2445, 0.1243, 0], ["Cu", "4a", 0, 0, 0.25], ["Cu", "8g", 0, 0.2532, 0.25], ["Cu", "8j", 0.13, 0.3809, 0], ["Ge", "4b", 0.5, 0, 0.25], ["Ge", "8j", 0.1234, 0.8706, 0]], "relaxed_in": "r²SCAN", "starting_structure": "a calculated one from the Alexandria database"}, "ground_state": {"method": "r²SCAN", "program": "dft", "energy_above_hull_meV_per_atom": 89, "magnetic_order": "none"}, "notes_on_the_results": {"notes": ["The plasma frequency is 3.59 eV along c, 3.10 along a and 3.08 along b, with a root mean square of 3.27. On their own k-mesh, these sums have 0.37 states per eV and atom at the Fermi level.", "The resistivity times λ is 17.9 × 10⁻¹⁶ Ω m² along c, 24.1 along a and 26.4 along b, with a harmonic mean of 22.2."]}, "run_times": {"this_property": ["r²SCAN single point with band energies, 44 runs (20 atoms, 144 k-points): from 42 s (bands at 320 k-points) to 4.7 min (bands at 600 k-points) on 16 vCPUs, summing to 1.8 h.", "BoltzTraP2, band interpolation and Boltzmann transport, 5 runs (20 atoms, 9 bands): from 4 s (51 irreducible k-points) to 18 s (1,718 irreducible k-points) on 4 vCPUs (Intel Xeon), summing to 41 s.", "BoltzTraP2, band interpolation and Boltzmann transport, 2 runs (20 atoms, 9 bands): 78 s (4,858 irreducible k-points) and 12 min (13,200 irreducible k-points) on 32 vCPUs.", "Together these used 36 vCPU-hours."]}}